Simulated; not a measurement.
{"formula": "Na4BaBr6", "space_group": "Cmcm", "property": "Bader charges", "method": {"name": "r²SCAN+rVV10, with Bader's analysis of the density", "program": "our DFT code", "known_error": "In our tests on over 100 crystals, our DFT code's and VASP's mean charges of an element differed by 0.01 e in the median, and by about 0.3 e at most, in perchlorates, where our DFT code's match a calculation with all the electrons."}, "notes": ["Sites are numbered by element in the order of the structure's list, and are given only where an element's atoms differ by 0.05 e or more.", "A Bader charge is not an oxidation state: in a salt it's usually smaller, and in an alloy it also counts how the atoms share the space.", "Our own script averages the atoms' charges, and gives any maximum of the density on a bond between two like atoms of a non-metal or metalloid to those atoms.", "The remaining notes are on the crystal's structure and ground state.", "The gap of a halide in r²SCAN+rVV10 is typically 25 to 35% too narrow, by our tests."], "values": {"mean_charges_e": {"Na": 0.87, "Ba": 1.56, "Br": -0.84}, "charges_of_unlike_sites_e": {"Br1": -0.87, "Br2": -0.8, "Br3": -0.87, "Br4": -0.82}, "mean_basin_volumes_Å3": {"Na": 9.5, "Ba": 27.1, "Br": 41.1}}, "structure": {"cell": {"a": 4.317, "b": 13.681, "c": 21.107}, "sites": [["Na", "8f", 0, 0.0936, 0.1233], ["Na", "8f", 0, 0.3606, 0.0383], ["Ba", "4c", 0, 0.8392, 0.25], ["Br", "4a", 0, 0, 0], ["Br", "4c", 0, 0.1675, 0.25], ["Br", "8f", 0, 0.2686, 0.5885], ["Br", "8f", 0, 0.4534, 0.1603]], "relaxed_in": "r²SCAN+rVV10", "starting_structure": "a calculated one from the Alexandria database"}, "ground_state": {"method": "r²SCAN+rVV10", "program": "our DFT code", "energy_above_hull_meV_per_atom": 20, "magnetic_order": "none"}, "run_times": {"this_property": ["Our DFT code, r²SCAN+rVV10 single point with Bader charges (22 atoms, 96 k-points): 29 s on 16 vCPUs (Intel Xeon)."]}}